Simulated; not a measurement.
{"formula": "Sc5AgZn4", "space_group": "P4/mmm", "property": "electric field gradients and quadrupole couplings", "method": {"name": "r²SCAN", "program": "dft", "known_error": "In our tests on 74 crystals, 83 quadrupole couplings of various elements lay typically 10% from the measured ones, and within 25% four times in five, though small ones can be far off."}, "notes": ["The gradients are for atoms at rest. Vzz is the tensor's principal value of largest size. A coupling is the size of eQVzz/h, for the isotope's tabulated quadrupole moment Q (Stone, IAEA, INDC(NDS)-0833, 2021). A site's number counts its element's sites in the structure's order."], "caution": "Some of these results are doubtful; see the notes after them.", "structure": {"cell": {"a": 3.346, "c": 16.751}, "sites": [["Sc", "1a", 0, 0, 0], ["Sc", "2g", 0, 0, 0.1977], ["Sc", "2g", 0, 0, 0.3949], ["Ag", "1d", 0.5, 0.5, 0.5], ["Zn", "2h", 0.5, 0.5, 0.0996], ["Zn", "2h", 0.5, 0.5, 0.2953]], "relaxed_in": "r²SCAN", "starting_structure": "a calculated one from the Alexandria database"}, "values": {"sites": {"Sc1": {"Vzz_1e21_V_per_m2": -0.16, "asymmetry": 0.0, "Vzz_axis": "along c", "isotope": "45Sc", "quadrupole_coupling_size_MHz": 0.827, "highest_NQR_line_MHz": 0.177}, "Sc2": {"Vzz_1e21_V_per_m2": 0.24, "asymmetry": 0.0, "Vzz_axis": "along c", "isotope": "45Sc", "quadrupole_coupling_size_MHz": 1.28, "highest_NQR_line_MHz": 0.275}, "Sc3": {"Vzz_1e21_V_per_m2": -0.22, "asymmetry": 0.0, "Vzz_axis": "along c", "isotope": "45Sc", "quadrupole_coupling_size_MHz": 1.19, "highest_NQR_line_MHz": 0.255}, "Ag": {"Vzz_1e21_V_per_m2": -1.76, "asymmetry": 0.0}, "Zn1": {"Vzz_1e21_V_per_m2": -0.02}, "Zn2": {"Vzz_1e21_V_per_m2": 0.27, "asymmetry": 0.0, "isotope": "67Zn", "quadrupole_coupling_size_MHz": 0.782, "highest_NQR_line_MHz": 0.235}}}, "ground_state": {"method": "r²SCAN", "program": "dft", "energy_above_hull_meV_per_atom": 0, "magnetic_order": "none"}, "notes_on_the_results": {"notes": ["At Ag, Zn1 and Zn2, a coarser mesh of k-points may change the gradient by up to a quarter, or by 0.04 × 10²¹ V/m² where it is small.", "At Zn1 the asymmetry comes out as 0.00, and 67Zn's coupling and highest NQR line as 0.063 and 0.019 MHz. Only Vzz is given as a value, and it shows only that the gradient is near zero, since in a metal so small a one may be mostly the k-mesh's noise."]}, "run_times": {"this_property": ["r²SCAN single point with electric field gradients, 2 runs (10 atoms): 13 s (2,166 k-points) and 13 s (1,024 k-points) on 16 vCPUs (AMD EPYC)."]}}